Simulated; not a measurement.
{"formula": "Sr6Mg23", "space_group": "Fm-3m", "property": "electric field gradients and quadrupole couplings", "method": {"name": "r²SCAN", "program": "dft", "known_error": "In our tests on 74 crystals, 83 quadrupole couplings of various elements lay typically 10% from the measured ones, and within 25% four times in five, though small ones can be far off."}, "caution": "Some of these results are doubtful; see the notes after them.", "values": {"sites": null}, "structure": {"cell": {"a": 14.894}, "sites": [["Sr", "24e", 0.2925, 0, 0], ["Mg", "4a", 0, 0, 0], ["Mg", "24d", 0, 0.25, 0.25], ["Mg", "32f", 0.1223, 0.1223, 0.1223], ["Mg", "32f", 0.3248, 0.3248, 0.3248]], "relaxed_in": "r²SCAN", "starting_structure": "a measured one from the Crystallography Open Database"}, "ground_state": {"method": "r²SCAN", "program": "dft", "energy_above_hull_meV_per_atom": 0, "magnetic_order": "none"}, "notes_on_the_results": {"notes": ["The gradients are for atoms at rest. Vzz is the tensor's principal value of largest size, in 10²¹ V/m², and η its asymmetry. C_Q is the size of eQVzz/h, for ²⁵Mg, which has spin 5/2 and Q = +199 mb (Stone, IAEA, INDC(NDS)-0833, 2021). A site's number counts its element's sites in the structure's order. None is given as a value, since a gradient at Mg didn't settle.", "Mg1 has no gradient.", "At Mg2, Vzz = +0.50 along ⟨110⟩ and η = 0.70, so ²⁵Mg has C_Q = 2.39 MHz and its highest NQR line at 0.665 MHz. A coarser mesh of k-points changes it by 6%.", "At Mg3, Vzz = −0.34 along ⟨111⟩ (towards a neighbouring Mg) and η = 0, so ²⁵Mg has C_Q = 1.66 MHz and its highest NQR line at 0.497 MHz. A coarser mesh of k-points changes it by 9%.", "The gradient at Mg4 didn't settle, since its Vzz of about −0.14 changes by 0.06 on a coarser mesh of k-points.", "Vzz at other sites: Sr +3.69.", "At another element's site that isn't called unsure, a coarser mesh of k-points may change the gradient by up to a quarter, or by 0.04 × 10²¹ V/m² where it is small.", "The remaining notes are on the crystal's structure and ground state.", "The crystal's relaxation moved far from the starting structure."]}, "run_times": {"this_property": ["r²SCAN single point with electric field gradients (29 atoms, 5×5×5 k-mesh): 12 s on 16 vCPUs (AMD EPYC).", "r²SCAN single point with electric field gradients (29 atoms, 4×4×4 k-mesh): 19 s on 4 vCPUs (AMD EPYC).", "Together these used 4.5 vCPU-minutes."]}}